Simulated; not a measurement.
{"material": "amorphous SiO₂/largely crystalline HfO₂ with an oxide layer of 50% Ho and 50% Tl", "family": "dipole layers between amorphous silica and largely crystalline hafnia", "design": {"dopant": "Ho", "codopant": "Tl", "share": 50}, "added_cations_1e14_per_cm2": {"Ho": 3.63, "Tl": 3.63}, "method": "Learned potentials made this structure. NEP89 quenched the two films, and PET-MAD relaxed them, and then, with every mass set to 25 u, melted the middle of the stack at 5000 K, held it at 3200 K for 4.5 ps, cooled it to 1400 K in 9 ps and then to 100 K, and relaxed it. r²SCAN in our DFT code at 500 eV (PAW, Γ point, dipole correction) then relaxed it for up to 12 steps, towards 0.12 eV/Å. Atoms tagged 0 stayed where the potentials put them, and those tagged 2 moved as one body. The undoped stacks' and crystalline oxides' values were calculated beforehand in our DFT code, with the same PAW files. A threshold shift is the vacuum step of a blank, which is the same stack with a layer of HfO₂, less this stack's. The learned potential is poor for open 4f shells, so it melted Y in place of Ho, and only the DFT relaxation tells the two apart. There Ho is trivalent, with its 4f electrons held in the core, so their levels are left out of the gap.", "check_against_measurements": "This method missed its check: for six elements, differences between mean shifts were 0.32 V off, where 0.25 was allowed and predicting no change gives 0.44. That supports a large change's direction, and not its size. The other quantities are unchecked. No measured shift was compared for Ho. No measured shift was compared for Tl.", "limits": "There is no silicon channel, gate metal or fixed charge, and the layer was put at the interface by hand. The potentials have no explicit long-range electrostatics. PET-MAD's energies favour large dipoles more than r²SCAN's do, so it probably exaggerates differences between layers. The slab's free faces can set its gap. The melt's height is fixed by an assumed volume for each oxide, which the added thickness mostly repeats.", "note": "This is one small glass. Its step scatters from glass to glass by 0.6 to 1.2 V, depending on the layer, so only the mean of many is a prediction. A state's shares are as our DFT code divides it among the atoms, and another division would give other shares.", "caution": "Some of these results are doubtful; see the notes after them.", "zero_of_the_shifts": "The blank only adds HfO₂ to HfO₂, which should shift nothing, yet its vacuum step lies 0.26 ± 0.05 V from that of the stack with no layer, for an unknown cause. So the zero of these shifts is unsure by about that much, and those from the blank were mostly more negative than the measured ones.", "threshold_shift_of_all_cells_V": {"mean": -0.807, "standard_error": 0.076, "cells": 126, "mean_from_the_stack_with_no_layer": -0.536}, "r2SCAN": {"vacuum_step_hafnia_less_silica_eV": -1.506, "slab_gap_eV": 3.066, "highest_filled_state_shares": {"O": 0.7, "Si": 0.01, "Hf": 0.01, "Ho": 0.02, "Tl": 0.27}, "lowest_empty_state_shares": {"O": 0.32, "Si": 0.0, "Hf": 0.53, "Ho": 0.0, "Tl": 0.15}, "threshold_shift_V": 0.14, "largest_force_left_eV_per_angstrom": 0.064, "dopants": {"Ho": {"effective_coordination_number": 5.11, "oxygen_bond_angstrom": 2.239, "share_of_its_oxygens_on_Si": 0.41, "share_of_its_oxygens_on_Hf": 0.65}, "Tl": {"effective_coordination_number": 4.45, "oxygen_bond_angstrom": 2.67, "share_of_its_oxygens_on_Si": 0.53, "share_of_its_oxygens_on_Hf": 0.63}}, "Si_O_Si_bridges": 42, "oxygens_on_one_Si": 12, "O_O_bonds": 0}, "structure_from_the_learned_potentials": {"cell_angstrom": [10.5, 10.5, 29.0], "elements": "O O O O O Si Si O Si Si Si Si O O O O O O Si O O O Si O Si Si O Si Si O O O O O O Si O O O O Si O O O O Si Si Si O O O Si Si Si O O O O O O O Si O O O Si O O Si Si O O Hf O O O Hf Hf O O O O Hf O O Hf O O Hf O Hf O O O Hf O O O O O Hf Hf O O O O O O O Hf O O O O O O O Hf Hf Hf Hf O O O O O Hf O O Hf Hf O O Hf Hf O O Hf Hf O Hf Hf O O O O O O Ho Ho O Ho Tl Ho O Tl O Tl O Tl", "tags": "0001110111010010110000111011001110100011000101001010110000100111100011111221121121211121112222111222211222222112111211222111222222121121121112211111111111111111", "positions_angstrom": [[0.65, 7.372, 8.56], [7.923, 1.244, 8.789], [8.606, 9.774, 5.776], [1.854, 3.336, 15.439], [0.813, 1.329, 11.248], [7.689, 6.775, 9.958], [7.054, 9.508, 6.219], [6.5, 7.385, 10.837], [8.213, 2.795, 9.171], [5.099, 7.562, 11.615], [3.577, 5.791, 7.151], [4.09, 0.23, 13.779], [9.646, 9.429, 8.084], [1.666, 3.479, 5.224], [9.03, 7.68, 10.113], [0.365, 2.667, 7.322], [9.033, 1.976, 12.514], [2.964, 10.357, 10.648], [6.63, 6.561, 6.954], [2.725, 1.775, 6.846], [2.504, 6.864, 6.552], [7.392, 6.573, 8.399], [10.177, 2.484, 11.524], [5.074, 4.804, 10.089], [3.147, 2.894, 14.579], [6.426, 0.661, 8.526], [5.477, 0.497, 9.827], [6.428, 4.351, 10.904], [10.016, 9.482, 6.516], [9.395, 3.806, 5.451], [6.232, 4.295, 12.474], [7.793, 5.284, 10.581], [3.032, 1.277, 14.434], [0.58, 0.2, 6.333], [4.583, 0.979, 12.352], [1.262, 1.297, 7.335], [8.175, 3.65, 7.764], [7.003, 2.709, 5.525], [6.914, 3.022, 10.132], [3.873, 6.968, 10.717], [0.353, 3.848, 6.175], [1.536, 0.612, 8.764], [5.041, 6.431, 7.243], [0.471, 3.788, 12.211], [3.737, 4.37, 6.405], [8.584, 10.115, 16.813], [5.783, 1.675, 5.834], [3.136, 2.977, 5.84], [9.575, 2.932, 10.05], [4.432, 2.27, 5.107], [7.673, 9.5, 13.391], [7.929, 3.869, 6.178], [3.595, 5.493, 10.069], [1.44, 0.19, 10.3], [6.676, 9.743, 7.792], [6.801, 7.912, 6.049], [5.627, 1.62, 7.469], [6.175, 0.134, 5.392], [5.017, 9.144, 11.615], [0.434, 5.36, 6.792], [0.163, 8.031, 6.099], [10.193, 8.463, 9.276], [0.493, 9.352, 10.377], [8.701, 0.464, 15.471], [3.21, 9.367, 13.639], [0.928, 6.899, 7.005], [2.892, 5.455, 8.582], [7.207, 5.324, 6.067], [4.511, 0.04, 11.031], [1.925, 4.579, 12.434], [2.469, 4.76, 10.93], [1.818, 5.955, 13.276], [0.022, 7.752, 18.487], [1.514, 0.007, 21.88], [10.258, 8.113, 23.89], [7.501, 3.892, 15.087], [6.616, 7.664, 18.395], [3.262, 1.424, 22.363], [9.738, 8.994, 17.087], [10.196, 1.262, 20.237], [6.763, 0.054, 23.835], [4.834, 8.904, 18.554], [10.26, 6.672, 22.367], [5.489, 0.121, 14.583], [3.224, 6.387, 20.25], [8.44, 5.068, 19.717], [5.01, 7.787, 22.076], [1.643, 7.638, 15.804], [1.39, 10.448, 19.691], [8.751, 0.774, 18.019], [5.011, 9.26, 23.465], [8.522, 5.259, 21.881], [3.261, 0.055, 23.836], [8.508, 7.785, 22.079], [10.241, 2.591, 18.523], [3.327, 0.641, 20.116], [4.373, 8.127, 15.723], [6.757, 8.113, 23.893], [5.01, 2.538, 22.073], [6.762, 5.303, 23.836], [5.011, 4.01, 23.464], [1.627, 5.028, 19.717], [1.793, 8.838, 18.602], [10.264, 5.304, 23.84], [3.261, 5.305, 23.838], [3.262, 8.115, 23.891], [8.522, 0.007, 21.881], [1.513, 5.257, 21.881], [10.263, 0.053, 23.838], [1.488, 5.152, 16.213], [8.464, 6.559, 18.164], [8.511, 2.536, 22.078], [3.375, 3.93, 19.535], [5.185, 6.244, 18.129], [8.753, 3.884, 17.921], [1.51, 7.785, 22.08], [7.01, 9.13, 19.766], [2.977, 7.453, 14.405], [3.259, 6.675, 22.365], [6.758, 6.674, 22.367], [1.511, 9.26, 23.466], [6.713, 4.068, 19.712], [6.784, 6.559, 20.215], [10.084, 9.213, 19.821], [5.016, 0.011, 21.88], [10.263, 2.863, 23.888], [8.511, 9.259, 23.465], [6.759, 2.864, 23.889], [1.514, 2.536, 22.076], [1.513, 4.009, 23.465], [8.476, 10.476, 19.859], [3.263, 2.863, 23.89], [1.201, 1.163, 18.158], [5.005, 5.098, 19.791], [6.76, 1.426, 22.365], [10.326, 6.483, 20.147], [4.586, 3.213, 15.196], [8.514, 4.009, 23.465], [5.2, 10.342, 19.854], [3.356, 5.716, 15.629], [8.32, 5.127, 16.34], [10.262, 1.422, 22.364], [5.012, 5.26, 21.879], [10.254, 3.91, 20.035], [7.212, 9.194, 16.94], [5.058, 7.026, 13.171], [1.188, 3.864, 17.908], [6.718, 1.128, 20.209], [7.475, 1.11, 13.823], [6.324, 8.517, 14.842], [3.026, 3.603, 13.116], [3.364, 7.548, 17.549], [9.05, 5.356, 13.098], [5.602, 4.946, 14.486], [6.932, 6.484, 15.704], [9.88, 8.934, 13.159], [1.483, 6.276, 18.054], [3.574, 2.218, 17.739], [10.107, 5.47, 15.642], [1.143, 10.369, 15.703]]}, "structure_after_r2SCAN": {"cell_angstrom": [10.5, 10.5, 29.0], "elements": "O O O O O Si Si O Si Si Si Si O O O O O O Si O O O Si O Si Si O Si Si O O O O O O Si O O O O Si O O O O Si Si Si O O O Si Si Si O O O O O O O Si O O O Si O O Si Si O O Hf O O O Hf Hf O O O O Hf O O Hf O O Hf O Hf O O O Hf O O O O O Hf Hf O O O O O O O Hf O O O O O O O Hf Hf Hf Hf O O O O O Hf O O Hf Hf O O Hf Hf O O Hf Hf O Hf Hf O O O O O O Ho Ho O Ho Tl Ho O Tl O Tl O Tl", "tags": "0001110111010010110000111011001110100011000101001010110000100111100011111221121121211121112222111222211222222112111211222111222222121121121112211111111111111111", "positions_angstrom": [[0.65, 7.372, 8.56], [7.923, 1.244, 8.789], [8.606, 9.774, 5.776], [1.839, 3.462, 15.342], [0.756, 1.316, 11.242], [7.678, 6.771, 9.957], [7.054, 9.508, 6.219], [6.501, 7.389, 10.841], [8.195, 2.801, 9.167], [5.084, 7.589, 11.585], [3.577, 5.791, 7.151], [4.067, 0.299, 13.754], [9.646, 9.429, 8.084], [1.666, 3.479, 5.224], [9.02, 7.681, 10.111], [0.365, 2.667, 7.322], [8.96, 2.001, 12.466], [2.941, 10.396, 10.671], [6.63, 6.561, 6.954], [2.725, 1.775, 6.846], [2.504, 6.864, 6.552], [7.392, 6.573, 8.399], [10.136, 2.486, 11.509], [5.019, 4.789, 10.106], [3.127, 2.971, 14.507], [6.426, 0.661, 8.526], [5.462, 0.509, 9.812], [6.389, 4.346, 10.893], [10.016, 9.482, 6.516], [9.395, 3.806, 5.451], [6.2, 4.294, 12.462], [7.754, 5.276, 10.563], [2.99, 1.349, 14.377], [0.58, 0.2, 6.333], [4.603, 1.017, 12.33], [1.262, 1.297, 7.335], [8.175, 3.65, 7.764], [7.003, 2.709, 5.525], [6.881, 3.024, 10.109], [3.865, 6.994, 10.683], [0.353, 3.848, 6.175], [1.536, 0.612, 8.764], [5.041, 6.431, 7.243], [0.444, 3.764, 12.219], [3.737, 4.37, 6.405], [8.543, 10.215, 16.682], [5.783, 1.675, 5.834], [3.136, 2.977, 5.84], [9.558, 2.957, 10.036], [4.432, 2.27, 5.107], [7.562, 9.558, 13.296], [7.929, 3.869, 6.178], [3.559, 5.51, 10.072], [1.42, 0.196, 10.298], [6.676, 9.743, 7.792], [6.801, 7.912, 6.049], [5.627, 1.62, 7.469], [6.175, 0.134, 5.392], [5.0, 9.169, 11.584], [0.434, 5.36, 6.792], [0.163, 8.031, 6.099], [10.188, 8.458, 9.274], [0.496, 9.342, 10.374], [8.672, 0.532, 15.321], [3.199, 9.431, 13.593], [0.928, 6.899, 7.005], [2.892, 5.455, 8.582], [7.207, 5.324, 6.067], [4.498, 0.067, 11.02], [1.874, 4.593, 12.422], [2.375, 4.854, 10.915], [1.758, 5.939, 13.313], [0.012, 7.899, 18.375], [1.509, 0.172, 21.761], [10.254, 8.278, 23.771], [7.458, 4.004, 15.048], [6.6, 7.814, 18.304], [3.257, 1.589, 22.245], [9.7, 9.092, 16.95], [10.193, 1.435, 20.107], [6.758, 0.219, 23.716], [4.814, 9.028, 18.505], [10.255, 6.837, 22.248], [5.445, 0.195, 14.585], [3.221, 6.564, 20.117], [8.437, 5.215, 19.615], [5.005, 7.952, 21.958], [1.613, 7.589, 15.705], [1.38, 10.604, 19.55], [8.711, 0.883, 17.867], [5.006, 9.425, 23.346], [8.517, 5.424, 21.762], [3.256, 0.22, 23.718], [8.503, 7.95, 21.96], [10.258, 2.766, 18.401], [3.312, 0.807, 20.002], [4.318, 8.243, 15.691], [6.752, 8.278, 23.774], [5.006, 2.703, 21.954], [6.757, 5.468, 23.717], [5.006, 4.175, 23.345], [1.626, 5.178, 19.603], [1.779, 8.989, 18.466], [10.259, 5.469, 23.721], [3.256, 5.47, 23.719], [3.257, 8.28, 23.772], [8.517, 0.172, 21.762], [1.508, 5.422, 21.762], [10.258, 0.218, 23.719], [1.49, 5.325, 16.07], [8.442, 6.692, 18.058], [8.506, 2.701, 21.959], [3.373, 4.087, 19.441], [5.171, 6.396, 18.026], [8.736, 4.014, 17.841], [1.505, 7.95, 21.961], [7.029, 9.305, 19.623], [2.996, 7.501, 14.343], [3.254, 6.84, 22.247], [6.754, 6.839, 22.248], [1.506, 9.425, 23.347], [6.707, 4.233, 19.621], [6.767, 6.725, 20.11], [10.075, 9.38, 19.676], [5.011, 0.176, 21.761], [10.258, 3.028, 23.769], [8.506, 9.424, 23.347], [6.754, 3.029, 23.77], [1.509, 2.7, 21.957], [1.508, 4.174, 23.346], [8.477, 10.65, 19.736], [3.258, 3.028, 23.771], [1.182, 1.298, 18.014], [4.999, 5.253, 19.683], [6.755, 1.591, 22.246], [10.312, 6.648, 20.037], [4.57, 3.258, 15.133], [8.51, 4.174, 23.346], [5.189, 10.527, 19.73], [3.426, 5.778, 15.509], [8.284, 5.256, 16.267], [10.258, 1.587, 22.245], [5.007, 5.425, 21.76], [10.265, 4.069, 19.929], [7.171, 9.295, 16.805], [5.011, 7.071, 13.145], [1.207, 4.017, 17.798], [6.713, 1.293, 20.095], [7.396, 1.139, 13.727], [6.258, 8.59, 14.784], [3.036, 3.632, 13.022], [3.356, 7.671, 17.52], [8.994, 5.315, 13.063], [5.575, 5.005, 14.44], [6.89, 6.591, 15.599], [9.743, 8.901, 13.092], [1.47, 6.418, 17.952], [3.608, 2.365, 17.61], [10.065, 5.534, 15.553], [1.07, 10.495, 15.559]]}, "notes_on_the_results": {"known_limit": "Where our DFT code holds a lanthanide's 4f shell in the core, it uses pslibrary's PAW files with an added f projector. That projector was set by agreement with VASP, so a repeat in VASP isn't wholly independent. "}, "run_times": ["melt and quench of 2 cells with the learned potential PET-MAD, 64 runs (160 atoms): 2,707 to 10,926 s each on 4 vCPUs (AMD EPYC, Intel Xeon).", "r²SCAN relaxation in our DFT code, 126 runs (160 atoms): 123 to 1,698 s each on 16 vCPUs (AMD EPYC, Intel Xeon).", "HSE06 single point in our DFT code, 4 runs (160 atoms): 469 to 783 s each on 16 vCPUs (AMD EPYC, Intel Xeon)."]}